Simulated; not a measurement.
{"formula": "KGaPo2", "space_group": "I4/mcm", "property": "relaxed structure and formation energy", "method": {"name": "r²SCAN+rVV10", "program": "our DFT code", "known_error": "On compounds with a large volume per atom in our tests, it missed measured formation enthalpies by 0.06 eV per atom and volumes by 1.7% on average."}, "notes": ["A learned potential took the relaxation's first steps, and DFT finished it. No distortion of lower symmetry was looked for, except any that an order of spins or orbitals brings, so the crystal may be unstable against one.", "The hull is built from a list of measured and predicted phases of these elements, in the same method. Most of those were relaxed by a learned potential and then loosely by DFT, which in a few left the potential's cell as it was.", "Without spin–orbit coupling, which lowers free atoms of Tl, Pb, Bi and Po, the cohesive energy is too high.", "The density takes Po's mass number as 209.", "Nearly all the compounds of Po from which the hull is built are copies of like elements' compounds, so a missing competing phase is likelier than usual.", "Polonium has no stable isotope, so this crystal is radioactive.", "Without spin–orbit coupling, the gap in r²SCAN+rVV10 of a compound of Pb, Bi or Po can be far wider than the real one, as it is in PbTe and Bi₂Te₃.", "With spin–orbit coupling a gap in r²SCAN+rVV10 is usually too narrow, so it needn't be nearer the real one than the gap without."], "caution": "Some of these results are doubtful; see the notes after them.", "structure": {"cell": {"a": 8.704, "c": 7.127}, "sites": [["K", "4a", 0, 0, 0.25], ["Ga", "4b", 0, 0.5, 0.25], ["Po", "8h", 0.1705, 0.6705, 0]], "relaxed_in": "r²SCAN+rVV10", "before_relaxation": {"source": "a guess, made by putting other elements into another crystal's structure, with its cell estimated from like compounds, by learned potentials and a fit to DFT's volumes", "space_group": "I4/mcm", "cell": {"a": 8.831, "c": 7.142}, "sites": [["K", "4a", 0, 0, 0.25], ["Ga", "4b", 0, 0.5, 0.25], ["Po", "8h", 0.1682, 0.6682, 0]]}}, "values": {"formation_energy_eV_per_atom": -0.642, "energy_above_hull_meV_per_atom": 0, "cohesive_energy_eV_per_atom": 2.85, "band_gap_eV": 0.5, "gap_is_direct": false, "least_direct_gap_eV": 0.74, "density_g_per_cm3": 6.48, "volume_Å3_per_atom": 33.74, "magnetic_order": "none", "formation_energy_with_spin_orbit_eV_per_atom": -0.567, "band_gap_with_spin_orbit_eV": 0.0, "states_at_fermi_level_with_spin_orbit_per_eV_per_atom": 0.013, "dimensions_of_bonding": 3, "is_polar": false, "nearest_neighbours_Å": {"Ga–Po": 2.75, "K–K": 3.56}, "neighbours": {"K": "2 K at 3.56 Å and 8 Po at 3.69 Å", "Ga": "4 Po at 2.75 Å [tetrahedron, angles 99 to 115°]", "Po": "2 Ga at 2.75 Å (81° apart) and 4 K at 3.69 Å"}, "shortest_distances_of_other_pairs_Å": {"Ga–Ga": 3.56}, "lowest_mixture_of_other_formulas": [{"formula": "GaPo", "space_group": "C2/m", "share_of_atoms": 0.4, "formation_energy_eV_per_atom": -0.25, "structure_is_by_analogy": true}, {"formula": "K3GaPo3", "space_group": "P2_1/c", "share_of_atoms": 0.35, "formation_energy_eV_per_atom": -0.855, "structure_is_by_analogy": true}, {"formula": "K2Po3", "space_group": "Immm", "share_of_atoms": 0.25, "formation_energy_eV_per_atom": -0.755, "structure_is_by_analogy": true}], "energy_above_that_mixture_meV_per_atom": -54}, "notes_on_the_results": {"notes": ["The values with spin–orbit coupling rest on a further run, with no atom moved. All the others leave it out. In our tests on six compounds, our DFT code and VASP differed by 0.01 eV per atom on average in the coupling's effect on the formation energy. The states at the Fermi level that it has with the coupling are averaged over about 0.1 eV, and the mesh of k-points doesn't resolve so few.", "With a gap as narrow as this crystal's, r²SCAN+rVV10 can put the wrong valley lowest, as it does in Ge.", "The formation energy is relative to bcc K, α-Ga and simple cubic Po.", "Another structure of this formula, one built by analogy with a form of KGaTe₂, in space group C2/c, lies 28 meV per atom above the crystal.", "The relaxed crystal is itself among the listed phases, one built by analogy with a form of KAlTe₂.", "No moments survive from a start with parallel spins.", "The band gap is indirect, from a point near k = (0.24, 0.24, 0) to the zone-boundary point k = (1, 0, 0). The least direct gap lies at the zone-boundary point k = (1, 0, 0). Here k is in the reciprocal axes of the conventional cell.", "With spin–orbit coupling any gap is at most 0.05 eV."]}, "run_times": {"relaxation_and_ground_state": ["The learned potential PET-MAD, first guess at the structure, which DFT may not use (8 atoms): 18 s on 4 vCPUs (AMD EPYC).", "Our DFT code, r²SCAN+rVV10 single point, 3 runs (8 atoms): from 8 s (45 k-points) to 17 s (144 k-points) on 4 vCPUs (AMD EPYC), summing to 42 s.", "Our DFT code, r²SCAN+rVV10 relaxation (8 atoms, 4×4×4 k-mesh, 8 steps): 56 s on 4 vCPUs (AMD EPYC).", "Our DFT code, r²SCAN+rVV10 single point with band energies (8 atoms, 5×5×5 k-mesh, bands at 61 k-points): 12 s on 16 vCPUs (Intel Xeon).", "Our DFT code, r²SCAN+rVV10 single point with band energies, 2 runs (8 atoms, 5×5×5 k-mesh): 12 s (bands at 10 k-points) and 27 s (bands at 7 k-points) on 4 vCPUs.", "Our DFT code, r²SCAN+rVV10+SOC single point with band energies (8 atoms, 45 k-points, bands at 8 k-points): 38 s on 16 vCPUs (Intel Xeon).", "Our DFT code, r²SCAN+rVV10+SOC single point with density of states (8 atoms, 4×4×4 k-mesh, 8×8×8 k-mesh for the density of states): 97 s on 16 vCPUs (Intel Xeon).", "Together these used 50 vCPU-minutes."]}}